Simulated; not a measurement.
{"formula": "C6O3N6", "space_group": "P6_3/m", "property": "lattice thermal conductivity", "of": {"temperature_K": 600}, "method": {"name": "the phonons' Boltzmann equation with three-phonon, four-phonon and isotope scattering, and wave-like tunnelling between branches, on forces from r²SCAN+rVV10", "program": "The DFT code, phono3py 4.13 and FourPhonon 1.3, with our own scripts for the force constants", "known_error": "In our tests near 300 K, some in PBEsol, crystals that were too anharmonic for this method or had imaginary modes came out at 0.3 to 4 times the measured value."}, "notes": ["An element's sites are numbered in the order in which the structure lists them.", "Wavevectors q are in the reciprocal axes of the conventional cell.", "The remaining notes are on the crystal's structure and ground state.", "In a crystal of molecules, the gap in r²SCAN+rVV10 was typically 35 to 45% narrower than by G₀W₀ in our tests."], "caution": "Some of these results are doubtful; see the notes after them.", "values": {"conductivity_W_per_m_K": null}, "structure": {"cell": {"a": 9.053, "c": 5.342}, "sites": [["C", "6h", 0.1486, 0.5279, 0.25], ["C", "6h", 0.2044, 0.7095, 0.25], ["O", "6h", -0.0017, 0.4148, 0.25], ["N", "6h", 0.0835, 0.7497, 0.25], ["N", "6h", 0.2156, 0.1968, 0.25]], "relaxed_in": "r²SCAN+rVV10", "starting_structure": "a measured one from the Crystallography Open Database"}, "ground_state": {"method": "r²SCAN+rVV10", "program": "dft", "energy_above_hull_meV_per_atom": 507, "magnetic_order": "none"}, "notes_on_the_results": {"notes": ["The conductivity isn't settled, since the calculation gives its phonons a mean width of 42.8% of their frequencies, counting none as over 100%, which is too wide for the method, whose limit is 8%. That width may be the method's error, since the crystal has stiff bonds, with phonons up to 2255 cm⁻¹, and where such bonds swing, as in a molecular ion, this method can overstate four-phonon scattering. Without four-phonon scattering, whose calculated rates are unsure once they are so high, the mean width would be 5.2%. The fitted force constants give no imaginary phonon.", "Much of the heat would pass by tunnelling between modes, which this method overestimates in a crystal of weakly bound layers, chains or molecules. The solution itself came to 1.36 W/(m K), as a mean over directions. That and the figures below may be far off, and count as no values. In our tests, crystals that were too anharmonic mostly came out at 0.4 to 0.9 times their measured conductivities, but CuI at 4 times. The force constants were fitted to the forces in 48 randomly displaced supercells, with Born charges found by perturbation theory with r²SCAN.", "By direction, the solution came to 1.94 W/(m K) in the plane of a and b, and 0.20 along c. The lowest isn't settled, since much of it is tunnelling between modes, which this method overestimates across weakly bound layers or chains. The middle principal value, 1.94, may be too high, since 95% of it is tunnelling between modes, which this method overestimates across weakly bound chains or molecules.", "The heat capacity is 2.49 MJ/(m³ K). In displacements as large as classical thermal motion's, the cubic forces are 19% of the harmonic ones. The strongest bonds set that figure, which says little of a loosely held atom. Over all the modes, most of which carry little heat, the phonons' widths are on average 42.8% of their frequencies, and would be 5.2% without four-phonon scattering. Four-phonon collisions make 46% of the scattering of those that carry the heat.", "Half of the heat is carried by phonons below 39 cm⁻¹, and nine tenths below 93, in a spectrum that reaches 2255 and whose widest gap runs from 1672 to 2212. Half is carried by free paths of over 1.5 nm, in modes that hold 0.95% of the heat capacity. Half is carried by phonons that are faster than 2.0 km/s, and half by those that live longer than 0.60 ps. These medians follow whichever modes still carry the heat, so more scattering can raise them.", "By frequency, in steps of 20 cm⁻¹ from zero, the shares of the heat are 12, 40, 19, 12, 9 and 3%, with 4% above 120. By branch, counted from the lowest at each wavevector, the first 6 carry 16, 27, 24, 4, 10 and 3%, and the other 84 together 17%.", "These are the 8 modes with the largest shares of the heat on this mesh of 175 wavevectors, each with its number of equivalent wavevectors, its frequency, speed and lifetime, and their joint share: branch 2 at q = (1/5, 0, 0), ×6, 16 cm⁻¹, 2.1 km/s, 3.1 ps, 8.3%; branch 3 at q = (0, 0, 1/7), ×2, 32 cm⁻¹, 3.5 km/s, 2.4 ps, 6.7%; branch 3 at q = (1/5, 0, 1/7), ×12, 39 cm⁻¹, 3.1 km/s, 0.55 ps, 5.9%; branch 2 at q = (1/5, 0, 1/7), ×12, 24 cm⁻¹, 2.0 km/s, 1.4 ps, 5.8%; branch 5 at q = (1/5, 0, 2/7), ×12, 65 cm⁻¹, 3.1 km/s, 0.51 ps, 4.2%; branch 3 at q = (1/5, 1/5, 1/7), ×12, 52 cm⁻¹, 2.5 km/s, 0.68 ps, 3.6%; branch 1 at q = (1/5, 1/5, 0), ×6, 22 cm⁻¹, 1.9 km/s, 1.7 ps, 2.8%; branch 3 at q = (1/5, 0, 0), ×6, 28 cm⁻¹, 3.2 km/s, 0.43 ps, 2.6%. The modes nearest Γ also stand for the longer waves that the mesh misses, so their shares, and those of the lowest frequencies, depend on the mesh. The four-phonon rates are sampled at random, so the lifetime and share of a mode that is scattered mostly that way can be far off.", "It would be 14% higher without four-phonon scattering, the same with one isotope of each element, and the same by relaxation times. Tunnelling between modes gives 92% of it, or 1.2 W/(m K), which is left out of the shares of the heat above. In grains of 100 nm, whose walls scatter every phonon, it is 1.35 W/(m K), or 99% as much. That includes 1.2 W/(m K) of tunnelling, which was calculated again with the walls' scattering added to the modes' widths. Of the heat in those grains, tunnelling aside, half is carried below 39 cm⁻¹ and nine tenths below 94, and the lowest three branches carry 66%. Tunnelling isn't calculated again for the mean values without four-phonon scattering and with one isotope of each element, but is held at 1.2 W/(m K).", "By the fitted force constants, the lowest optical mode at Γ is 69 cm⁻¹, moving the atoms mostly perpendicular to c, with 45% of its kinetic energy on N (24% on N2 and 21% on N1), 33% on C (17% on C2 and 16% on C1) and 22% on O; and the lowest mode of the waves that double the cell, at M, is 33 cm⁻¹, moving the atoms mostly along c, with 61% of its kinetic energy on N (38% on N2 and 23% on N1), 21% on O and 18% on C. Under 40 cm⁻¹ the fit can be off by tens of cm⁻¹, and can hide a weak instability. A mode can be low because its atoms are heavy, so these shares needn't show which atom is held most loosely.", "At 600 K its phonons are strongly damped. Heat then also shifts their frequencies, which is left out, and can change the value by a third or more. The widths and the four-phonon share may be too high, and the conductivity too low, since the crystal has stiff bonds, with phonons up to 2255 cm⁻¹, and where such bonds swing, as in a molecular ion, this method can overstate four-phonon scattering.", "A separate calculation of its harmonic spectrum, by frozen waves, found no imaginary mode at its own wavevectors."]}, "run_times": {"this_property": ["Drawing of randomly displaced supercells: 3 s on 4 vCPUs (Intel Xeon).", "r²SCAN+rVV10 single point, 52 runs: from 5 s (90 atoms, 4 k-points) to 28 s (150 atoms, 4 k-points) on 16 vCPUs, summing to 10 min.", "r²SCAN DFPT permittivity and Born charges with their ground state (30 atoms, 45 k-points, further k-points of its own for the field's response): 21 s on 16 vCPUs (AMD EPYC).", "phono3py and FourPhonon, phonon Boltzmann transport with three-phonon scattering and randomly sampled four-phonon processes, after a fit of force constants to given forces (30 atoms, 175 three-phonon q-points): 4.0 min on 16 vCPUs (AMD EPYC).", "Together these used 3.8 vCPU-hours."]}}